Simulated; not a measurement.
{"formula": "CaC2O4", "space_group": "Pmna", "property": "point defect", "of": {"defect": "Ca vacancy"}, "method": {"name": "r²SCAN supercell at one k-point, searched from several starting structures in PBEsol, corrected for its size, and set against HSE06's band edges", "program": "VASP 6.6.1, with our DFT code for the band edges and the permittivity, and pydefect 0.10.1 for the correction"}, "notes": ["Charges from +2 to −2 were calculated, in a supercell of 56 atoms whose images lie 9.6 Å apart. There, at one mean-value k-point, away from Γ, VASP relaxed 17 defect structures with PBEsol, and then, with r²SCAN, the best at each charge that the defect held. A relaxation stops, often at its first step in the second functional, once it is predicted to gain under 4 meV more in the first or 8 meV in the second, and that gain is counted. One that runs out of steps may have up to 50 meV left. The size correction (after Kumagai and Oba) uses a static permittivity of 4.1 to 4.5 by axis.", "Only the nearest neighbours are listed, so longer bonds may be left out.", "The remaining notes are on the crystal's structure and ground state.", "The gap in r²SCAN is typically 20 to 30% too narrow, by our tests."], "caution": "Some of these results are doubtful; see the notes after them.", "structure": {"cell": {"a": 7.375, "b": 6.198, "c": 9.56}, "sites": [["Ca", "4h", 0, 0.0911, 0.1797], ["C", "4e", 0.3943, 0, 0], ["C", "4h", 0, 0.4335, 0.9307], ["O", "4h", 0, 0.2311, 0.9459], ["O", "4h", 0, 0.4667, 0.182], ["O", "8i", 0.1815, 0.0502, 0.3872]], "relaxed_in": "r²SCAN", "starting_structure": "a calculated one from the Materials Project"}, "values": {"stable_charges": null, "transition_levels": null, "formation_energy_with_fermi_level_at_valence_band_top_eV": null, "formation_energy_with_fermi_level_in_mid_gap_eV": null}, "ground_state": {"method": "r²SCAN", "program": "our DFT code", "energy_above_hull_meV_per_atom": 70, "magnetic_order": "none"}, "notes_on_the_results": {"notes": ["The band edges are HSE06's, by our DFT code, 4.9 eV apart. Aligned by the mean electrostatic potential, HSE06's valence-band top lies 0.84 eV below r²SCAN's, and its conduction-band bottom 0.51 eV above r²SCAN's, whose gap is 3.57 eV with the supercell's settings. Unless it is said below, a deep level stays put while those edges move, so its depth changes by that edge's shift.", "The defect's levels aren't settled, since at a charge of 0 a run didn't finish or didn't settle, and at a charge of +2 the whole cell rearranged. Started from the same rearrangement, the perfect supercell gains nothing that matters in PBEsol, so the rearrangement is the defect's own, and reaches too far for this cell.", "The study goes on without counting those runs of the defect, so none of the numbers below is settled. As the Fermi level rises through the gap, the defect's charge goes from 0 to −2. (0/−2) lies 3.35 eV above the valence-band top and 1.58 eV below the conduction-band bottom. It takes more than one electron at once (negative U), and there the charge −1 lies 0.52 eV higher. But one of the defect's orbitals is on the border between those that move with their band edge and those that don't, which leaves its donor level (between 4.08 and 4.93 eV below the conduction-band bottom) unsettled.", "At a charge of 0, one C atom nearby moves 1.2 Å away from the site, and then has 2 O at 1.16 Å, while one other C atom moves 0.7 Å. At a charge of −2, its 7 nearest O (at first 2.33 to 2.45 Å away) move about 0.05 Å outwards.", "Formation energy, not settled: 2.50 eV with the Fermi level in mid-gap (2.50 eV at the valence-band top and −0.66 eV at the conduction-band bottom), under the conditions of growth that favour the defect most, with a chemical potential, counted from the element at 0 K, of −6.03 eV for Ca, in equilibrium with elemental C, solid CO₂ from the Materials Project and solid CaCO₃ from the Materials Project. Where the energy is below zero, the defect would form until it had moved the Fermi level. These energies put the crystal 70 meV per atom above its competing phases of other formulas, so it is taken as level with them, which narrows the chemical potentials' range or fixes them.", "At a charge of +2, 0 and −2 at least one starting structure didn't settle, or rearranged the whole cell, and is left out. It didn't settle on every site, so a lower one may have been missed.", "These further numbers aren't settled. Another state at a charge of +2 isn't counted, since the whole cell rearranged. If it is counted, then by r²SCAN's own states, at +2, +1, 0, −1 and −2, (+2/0) lies 1.73 eV above the valence-band top.", "The remaining notes are on the crystal's structure and ground state.", "The crystal's relaxation began in space group P2/m with 28 atoms in the primitive cell, and ended within 0.03 Å of the higher symmetry of space group Pmna.", "Learned potentials relaxed some other structures of this formula and put them higher, and DFT didn't calculate them, so one may still be lower."], "on_the_method": {"known_error": "This sort of defect wasn't checked systematically, but donors' levels deeper than 0.1 eV were 0.4 eV from measured ones on average, and anion vacancies' 0.6 eV; formation energies were 0.5 eV off for Schottky and Frenkel pairs, nearly all in halides, and a like calculation of neutral oxygen vacancies was 0.8 eV off."}}, "run_times": {"this_property": ["Our DFT code, r²SCAN single point (28 atoms, 24 k-points): 14 s on 4 vCPUs (AMD EPYC).", "Our DFT code, r²SCAN single point (28 atoms, 90 k-points): 12 s on 16 vCPUs (AMD EPYC).", "Our DFT code, HSE06 single point with band energies (28 atoms, 12 k-points, bands at 1 k-point): 77 s on 16 vCPUs (AMD EPYC).", "Our DFT code, r²SCAN single point with band energies (28 atoms, 54 k-points, bands at 4 k-points): 9 s on 16 vCPUs (AMD EPYC).", "Our DFT code, r²SCAN DFPT Γ-point phonons, permittivity and Born charges with their ground state (28 atoms, 24 k-points): 17 min on 16 vCPUs (AMD EPYC).", "pydefect, finite-size charge corrections, 17 runs: 2 to 3 s each on 4 vCPUs (AMD EPYC), summing to 36 s.", "Its runs, timed or not, include those on the perfect crystal, and any on an element, but not those behind its hull of competing phases."]}}